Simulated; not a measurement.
{"title": "Dissociative adsorption, on bare monoclinic HfO₂(-111): GaEt₃ dissociates at its bond to Et", "sort": "dissociative adsorption", "process": "Steps of this sort occur in chemical vapour and atomic layer deposition. These molecules and this surface are one of many combinations that were calculated for comparison, and need not be a working process.", "equation": "GaEt₃ → GaEt₂* + Et*", "notation": "A star marks what is bound to the surface. Et is ethyl.", "surface": "bare monoclinic HfO₂(-111)", "molecules": ["GaEt₃, triethylgallium (TEGa)"], "series": [{"series": "on several surfaces: GaEt₃ dissociates at its bond to Et", "what_changes": "the surface", "here": "bare monoclinic HfO₂(-111)"}, {"series": "on bare monoclinic HfO₂(-111): MEt₃ dissociates at its bond to Et", "what_changes": "the central atom M", "here": "Ga"}, {"series": "on bare monoclinic HfO₂(-111): GaL₃ dissociates at its bond to L", "what_changes": "the ligand L", "here": "Et"}], "method": {"slab": "The slab was cut from the bulk crystal, with 3 trilayers, of which the lowest is held. Its back is bare and relaxed. The cell has r²SCAN+rVV10's own lattice constants. For this record DFT relaxed all but the 36 held atoms of the slab's 108 (Hf₃₆O₇₂), in a periodic cell of 11.87 by 12.09 Å at 114° (1.31 nm²) that is 27.5 Å high.", "dft": "Plane-wave PAW DFT in our DFT code, with a cutoff of 540 eV (around which the plane waves fade out), the Γ point alone, Gaussian smearing of 0.01 eV and a dipole correction. Each gas is one molecule in a box, at the same cutoff. Structures were converged on r²SCAN+rVV10's own forces, to 0.03 eV/Å unless a doubt says otherwise, by our optimiser, in which a learned potential only chooses the next point. Each energy is then a single point with a search for lower electronic states, magnetic ones included. The values in HSE06-D3(BJ), rev-vdW-DF2, RPBE and ωB97M-V are such single points on r²SCAN+rVV10's structures, and not those methods' own minima or saddles. RPBE has no dispersion term, so can put a state that dispersion binds, as it does a large adsorbed molecule, far too high.", "search": "Paths were searched with the potential PET-MAD (PET-MAD-S 1.6, learned from r²SCAN without spin), with D3(BJ) added. From 16 choices of reacting atoms it relaxed 224 poses with the bonds half made, tried to climb from 34 of them to saddles, and drove the bonds from 20 other starts, and found 24 paths, repeats included. The choices were of these sorts: with the molecule's Ga brought to an O atom bonded to two Hf, and its C to a Hf atom bonded to six O, across the bond between those; with the molecule's Ga brought to an O atom bonded to two Hf, and its C to a Hf atom bonded to six O; with the molecule's Ga brought to an O atom bonded to three Hf, and its C to a Hf atom bonded to six O, across the bond between those; with the molecule's Ga brought to an O atom bonded to three Hf, and its C to a Hf atom bonded to six O; with the molecule's Ga brought to an O atom bonded to four Hf, and its C to a Hf atom bonded to six O; with the molecule's Ga brought to an O atom bonded to four Hf, and its C to a Hf atom bonded to six O, across the bond between those. A second learned potential made 189 further searches for saddles and relaxed 200 poses of the adsorbed gas. The path that is given began as the second potential's proposal. 9 of the lowest paths were then tried in DFT. The record gives one that runs downhill from the gas if there is one, and otherwise the lowest, preferring those without side reactions. Each saddle has a negative curvature in DFT, and was followed down on both sides. A lower path, or another reaction altogether, may exist. Any barrier between the gas and the path's start wasn't searched for in DFT.", "zero_point_terms": "They are harmonic, from the vibrations of 17 atoms at and around the reacting bonds, with all the others held. Each is for r²SCAN+rVV10's own states, and needn't suit a method whose value is between others. None is given for a value whose free molecule isn't wholly among those atoms.", "warnings": "The optimiser's points go through the program's interface for dynamics, which can warn of a trajectory's energy whenever the search jumps to an unrelated structure. A real change of electronic state at a given structure shows against its single point, and is then listed as a doubt."}, "known_errors": ["This sort of step missed our check against measurements. Against 2 measured activation energies of water's and methanol's sticking on Si(001), with zero-point terms added, r²SCAN+rVV10 was off by 0.45 eV on average (123% of their mean size), and too low in each. On the same structures the error was 0.27 eV (74%) in HSE06-D3(BJ), 0.33 eV (92%) in rev-vdW-DF2, 0.15 eV (40%) in RPBE. An apparent activation energy of sticking is only a rough measure of the saddle's energy from the gas. No precursor was checked.", "In 97 random steps of this kind, searched with one potential, a second search with twice the tries found a path more than 0.1 eV lower, or one with no barrier, in 16, where barriers averaged 0.9 eV. Three slower ones hadn't ended, and neither search can find a mechanism that wasn't among its routes.", "On our structures, mostly of non-metals, VASP's single points repeated 133 of r²SCAN+rVV10's barriers to 0.008 eV on average (1% of their mean size), and 159 reaction energies to 0.012 eV (1%). A finer k-mesh moved such values by under 0.01 eV on average (under 1%), and by 0.17 eV at most.", "Energies are electronic ones, extrapolated to no smearing, with no zero-point, thermal or entropy terms and no spin–orbit coupling. They hold for this slab and coverage, and the slab's size wasn't varied for this case."], "doubts": ["Some of these results are doubtful; see the notes after them."], "reacting_bonds": {"site_and_mechanism": "with the molecule's Ga brought to an O atom bonded to two Hf, and its C to a Hf atom bonded to six O", "bonds_to_form": ["Ga109–O107", "C111–Hf93"], "bonds_to_break": ["Ga109–C111"]}, "outcome": "One saddle was found on the path.", "values": [{"quantity": "barrier", "definition": "The energy of the saddle less that of the adsorbed complex. The path itself starts 0.11 eV above the latter, and no barrier between those two was calculated.", "eV": {"r²SCAN+rVV10": 0.5, "HSE06-D3(BJ)": 0.5, "rev-vdW-DF2": 0.46, "RPBE": 0.4, "ωB97M-V": 0.52}, "agreement": "The slab's 4 methods with dispersion span 0.06 eV, or 12% of r²SCAN+rVV10's value.", "zero_point_term_to_add_eV": {"r²SCAN+rVV10": -0.02}}, {"quantity": "saddle's energy from the gas", "definition": "The energy of the saddle less that of the reactants apart. It's negative where the saddle lies below the gas's level.", "eV": {"r²SCAN+rVV10": -1.38, "HSE06-D3(BJ)": -1.52, "rev-vdW-DF2": -0.99, "RPBE": 0.63, "ωB97M-V": -1.43}, "agreement": "The slab's 4 methods with dispersion agree on the sign, and span 0.53 eV, or 38% of r²SCAN+rVV10's value. RPBE, without dispersion, has the opposite sign to r²SCAN+rVV10."}, {"quantity": "reverse barrier", "definition": "The energy of the saddle less that of the path's end.", "eV": {"r²SCAN+rVV10": 0.03, "HSE06-D3(BJ)": 0.03, "rev-vdW-DF2": 0.04, "RPBE": 0.11, "ωB97M-V": 0.06}, "agreement": "The slab's 4 methods with dispersion span 0.03 eV.", "zero_point_term_to_add_eV": {"r²SCAN+rVV10": -0.01}}, {"quantity": "largest rise", "definition": "Each method's own largest rise from one state to a later one, between the reactants and the products, among the states that it calculated. In r²SCAN+rVV10 it's from the adsorbed complex to the saddle.", "eV": {"r²SCAN+rVV10": 0.5, "HSE06-D3(BJ)": 0.5, "rev-vdW-DF2": 0.46, "RPBE": 0.63, "ωB97M-V": 0.52}, "agreement": "The slab's 4 methods with dispersion span 0.06 eV, or 12% of r²SCAN+rVV10's value.", "zero_point_term_to_add_eV": {"r²SCAN+rVV10": -0.02}}, {"quantity": "adsorption energy", "definition": "The energy of the adsorbed complex less that of the reactants apart. It's negative where the gas binds, before it reacts. Only places near the reacting sites were searched.", "eV": {"r²SCAN+rVV10": -1.89, "HSE06-D3(BJ)": -2.02, "rev-vdW-DF2": -1.45, "RPBE": 0.23, "ωB97M-V": -1.95}, "agreement": "The slab's 4 methods with dispersion agree on the sign, and span 0.57 eV, or 30% of r²SCAN+rVV10's value. RPBE, without dispersion, has the opposite sign to r²SCAN+rVV10."}, {"quantity": "reaction energy", "definition": "The energy of the path's end less that of the reactants apart. It's negative where the step releases energy. The product is the minimum in which this path ends, and may not be the lowest.", "eV": {"r²SCAN+rVV10": -1.41, "HSE06-D3(BJ)": -1.55, "rev-vdW-DF2": -1.04, "RPBE": 0.52, "ωB97M-V": -1.48}, "agreement": "The slab's 4 methods with dispersion agree on the sign, and span 0.51 eV, or 36% of r²SCAN+rVV10's value. RPBE, without dispersion, has the opposite sign to r²SCAN+rVV10."}, {"quantity": "reaction energy to the lowest product found", "definition": "The same equation's energy, to the lowest product of a separate search over sites and conformers, which a learned potential proposed and DFT relaxed. No path to that product was calculated. This case's series take this value. Its route or site, before it relaxed: with the molecule's Ga brought to an O atom bonded to two Hf, and its C to a Hf atom bonded to six O, across the bond between those. In it Hf97 is bonded to O94, O107, O103, O73, O76, C111 and O100; O107 is bonded to Ga109, Hf83 and Hf97; Ga109 is bonded to O107, C118, C125 and O104; C111 is bonded to H115, H116, C110 and Hf97. It's the lower of the two in r²SCAN+rVV10, but in RPBE the product of the plain reaction energy lies lower.", "eV": {"r²SCAN+rVV10": -1.69, "HSE06-D3(BJ)": -1.82, "rev-vdW-DF2": -1.24, "RPBE": 0.55, "ωB97M-V": -1.75}, "agreement": "The slab's 4 methods with dispersion agree on the sign, and span 0.58 eV, or 34% of r²SCAN+rVV10's value. RPBE, without dispersion, has the opposite sign to r²SCAN+rVV10."}], "rate_constants": {"about": "log₁₀ of rates in s⁻¹ over one saddle at one site, by harmonic transition-state theory. Each takes its method's energies, and r²SCAN+rVV10's quantum vibrations of the atoms that the zero-point terms cover, with those under 50 cm⁻¹ raised to that. The spread is that of the methods with dispersion. It isn't the whole error, since tunnelling, other paths, anharmonic motion and the other atoms' entropy are left out. None is given where a barrier is too low for the theory, or from a molecule that the method binds by under 3kT. They haven't been checked against measurements, and aren't rates of growth or etching.", "tables": [{"of": "From the adsorbed complex over the saddle. The molecule can desorb instead, so this doesn't rank gases by how readily they react.", "rates": [{"celsius": 100, "log10_per_second": {"r²SCAN+rVV10": 6.3, "HSE06-D3(BJ)": 6.4, "rev-vdW-DF2": 7.0, "RPBE": null, "ωB97M-V": 6.1}, "spread_in_decades": 0.9}, {"celsius": 200, "log10_per_second": {"r²SCAN+rVV10": 7.8, "HSE06-D3(BJ)": 7.8, "rev-vdW-DF2": 8.3, "RPBE": null, "ωB97M-V": 7.6}, "spread_in_decades": 0.7}, {"celsius": 300, "log10_per_second": {"r²SCAN+rVV10": 8.7, "HSE06-D3(BJ)": 8.8, "rev-vdW-DF2": 9.1, "RPBE": null, "ωB97M-V": 8.6}, "spread_in_decades": 0.5}, {"celsius": 400, "log10_per_second": {"r²SCAN+rVV10": 9.4, "HSE06-D3(BJ)": 9.4, "rev-vdW-DF2": 9.7, "RPBE": null, "ωB97M-V": 9.2}, "spread_in_decades": 0.5}]}]}, "states": {"about": "All of these are r²SCAN+rVV10's, unless a key names another method. An atom's number is its place in the cell, and a bonded neighbour is any atom within about 1.3 times the sum of the covalent radii, which at a saddle can be a mere contact. Energies count from the surface before the step, with any arriving gas far away. An imaginary wavenumber is from DFT's curvature along a direction that the optimiser's model gave, so its size is a lower limit. Stiff vibrations are the harmonic ones above 1300 cm⁻¹, of the atoms around the reacting bonds alone. A slab's gap and edges are those of the whole thin slab at its k-points, surface states and underside included, so they aren't the material's own. Where a molecule has no bound empty level, its LUMO is a state of its box. The dipole is the whole cell's, and is positive where its positive end is on top.", "in_order": [{"state": "the surface before the step", "is": "a minimum", "bonded_neighbours_Å": {"Hf93": "O72 2.00, O105 2.07, O86 2.10, O96 2.15, O100 2.23, O81 2.23", "O107": "Hf83 1.97, Hf97 1.97"}, "bader_charges_e": {"Hf93": 2.69, "O107": -1.25}, "gap_eV": {"r²SCAN+rVV10": 4.56, "HSE06-D3(BJ)": 5.67}, "band_edges_from_the_vacuum_eV": {"r²SCAN+rVV10": {"highest_filled": -6.86, "lowest_empty": -2.3}, "HSE06-D3(BJ)": {"highest_filled": -7.54, "lowest_empty": -1.87}}, "dipole_e_Å": 0.0}, {"state": "the arriving gas", "is": "a molecule of GaC₆H₁₅", "lengths_Å": {"Ga109–C111": 1.97}, "stiff_vibrations_per_cm": [1439, 2999, 3031], "bonded_neighbours_Å": {"Ga109": "C125 1.97, C111 1.97, C118 1.97", "C111": "H115 1.10, H116 1.10, C110 1.53, Ga109 1.97"}, "bader_charges_e": {"Ga109": 1.26, "C111": -0.36}, "homo_lumo_gap_eV": {"r²SCAN+rVV10": 4.79, "HSE06-D3(BJ)": 5.53}}, {"state": "the adsorbed complex", "is": "a minimum off the path, the lowest that was found with the gas whole, which may lie at another site", "energy_eV": -1.89, "lengths_Å": {"Ga109–C111": 2.01, "Ga109–O107": 1.97, "Ga109–Hf97": 3.25}, "stiff_vibrations_per_cm": [1426, 2899, 3040], "bonded_neighbours_Å": {"Hf97": "O73 2.01, O107 2.05, O94 2.11, O76 2.21, O100 2.23, O103 2.24", "O107": "Ga109 1.97, Hf83 2.01, Hf97 2.05", "Ga109": "O107 1.97, C118 1.98, C111 2.01, C125 2.04", "C111": "H115 1.09, H116 1.11, C110 1.53, Ga109 2.01"}, "bader_charges_e": {"Hf97": 2.71, "O107": -1.32, "Ga109": 1.42, "C111": -0.29, "sum over the atoms from the gas": -0.05}, "gap_eV": {"r²SCAN+rVV10": 3.32, "HSE06-D3(BJ)": 4.28}, "dipole_e_Å": -0.04}, {"state": "the path's start", "is": "a minimum", "energy_eV": -1.78, "lengths_Å": {"Ga109–O107": 2.02, "C111–Hf93": 2.82, "Ga109–C111": 2.03}}, {"state": "the saddle", "is": "a saddle", "energy_eV": -1.38, "lengths_Å": {"Ga109–O107": 1.96, "C111–Hf93": 2.4, "Ga109–C111": 2.32}, "angles_deg": {"C111–Ga109–O107": 97, "Ga109–C111–Hf93": 120}, "imaginary_wavenumber_per_cm": 236, "stiff_vibrations_per_cm": [1419, 3040, 3181], "bonded_neighbours_Å": {"Hf93": "O105 2.07, O86 2.15, O96 2.15, O72 2.17, O81 2.23, O100 2.32, C111 2.40", "O107": "Ga109 1.96, Hf83 2.08, Hf97 2.09", "Ga109": "O107 1.96, C125 1.98, C118 1.98, C111 2.32", "C111": "H115 1.09, H116 1.09, C110 1.51, Ga109 2.32, Hf93 2.40"}, "bader_charges_e": {"Hf93": 2.67, "O107": -1.34, "Ga109": 1.4, "C111": -0.54, "sum over the atoms from the gas": 0.05}, "gap_eV": {"r²SCAN+rVV10": 3.25, "HSE06-D3(BJ)": 4.16}, "dipole_e_Å": 0.2}, {"state": "the path's end", "is": "a minimum", "energy_eV": -1.41, "lengths_Å": {"Ga109–O107": 1.9, "C111–Hf93": 2.32, "Ga109–C111": 2.59}, "stiff_vibrations_per_cm": [1459, 2918, 3050], "bonded_neighbours_Å": {"Hf93": "O105 2.08, O86 2.15, O96 2.16, O72 2.23, O81 2.24, O100 2.32, C111 2.32", "O107": "Ga109 1.90, Hf83 2.10, Hf97 2.10", "Ga109": "O107 1.90, C125 1.97, C118 1.97", "C111": "H115 1.10, H116 1.11, C110 1.52, Hf93 2.32"}, "bader_charges_e": {"Hf93": 2.67, "O107": -1.34, "Ga109": 1.42, "C111": -0.42, "sum over the atoms from the gas": 0.07}, "gap_eV": {"r²SCAN+rVV10": 3.44, "HSE06-D3(BJ)": 4.39}, "dipole_e_Å": 0.29}]}, "structures": {"about": "Positions in Å of the reacting groups and the atoms that hold them, with the vacuum along +z. The slab is periodic in its plane, so two bonded atoms may be printed a cell apart. The minima and saddles are r²SCAN+rVV10's.", "the path's start": "O72 -1.11 6.54 11.66; O81 -3.17 7.36 12.86; Hf83 2.11 9.11 13.26; O86 0.87 7.48 13.49; Hf93 -1.14 6.91 13.68; O96 0.11 5.15 13.84; Hf97 -0.57 10.85 13.86; O100 -1.74 9.02 14.16; O105 -2.34 5.33 14.32; O107 0.97 9.84 14.77; Ga109 0.50 9.10 16.59; C110 -0.75 6.66 17.74; C111 -0.56 7.38 16.40; H112 -1.30 7.29 18.44; H113 -1.30 5.72 17.64; H114 0.21 6.43 18.20; H115 -1.55 7.61 16.00; H116 -0.01 6.68 15.74; C117 0.21 11.95 17.42; C118 -0.60 10.69 17.12; H119 0.87 12.20 16.59; H120 -0.42 12.82 17.63; H121 0.85 11.79 18.29; H122 -1.23 10.43 17.98; H123 -1.35 10.91 16.34; C124 2.83 7.37 16.72; C125 2.33 8.70 17.27; H126 2.36 6.51 17.21; H127 2.60 7.27 15.65; H128 3.92 7.23 16.82; H129 2.99 9.51 16.95; H130 2.36 8.68 18.36", "the saddle": "O72 -1.11 6.53 11.65; O81 -3.16 7.37 12.90; Hf83 2.11 9.11 13.25; O86 0.87 7.49 13.44; Hf93 -1.16 6.90 13.79; O96 0.10 5.16 13.86; Hf97 -0.59 10.87 13.83; O100 -1.77 9.10 14.21; O105 -2.36 5.30 14.34; O107 0.96 9.86 14.81; Ga109 0.62 9.24 16.63; C110 -0.49 6.23 17.13; C111 -0.55 7.32 16.08; H112 -1.50 5.87 17.35; H113 0.07 5.36 16.76; H114 -0.04 6.52 18.08; H115 -1.31 8.08 16.16; H116 0.36 7.53 15.51; C117 0.07 11.99 17.50; C118 -0.63 10.65 17.25; H119 0.60 12.33 16.60; H120 -0.64 12.78 17.77; H121 0.80 11.92 18.30; H122 -1.14 10.31 18.16; H123 -1.44 10.77 16.51; C124 2.83 7.31 16.80; C125 2.36 8.66 17.35; H126 2.27 6.47 17.22; H127 2.70 7.26 15.71; H128 3.90 7.12 16.99; H129 3.07 9.44 17.07; H130 2.34 8.63 18.44", "the path's end": "O72 -1.11 6.53 11.65; O81 -3.15 7.37 12.92; Hf83 2.11 9.10 13.24; O86 0.87 7.49 13.48; Hf93 -1.16 6.91 13.84; O96 0.10 5.16 13.85; Hf97 -0.60 10.87 13.82; O100 -1.77 9.11 14.23; O105 -2.37 5.29 14.34; O107 0.97 9.88 14.81; Ga109 0.72 9.35 16.62; C110 -0.57 6.09 17.11; C111 -0.61 7.20 16.08; H112 -1.59 5.72 17.29; H113 0.01 5.23 16.74; H114 -0.15 6.37 18.08; H115 -1.25 8.04 16.38; H116 0.41 7.53 15.80; C117 -0.03 12.02 17.53; C118 -0.63 10.63 17.28; H119 0.47 12.40 16.63; H120 -0.79 12.74 17.82; H121 0.72 11.99 18.32; H122 -1.09 10.24 18.20; H123 -1.45 10.69 16.56; C124 2.83 7.29 16.82; C125 2.41 8.66 17.35; H126 2.21 6.49 17.23; H127 2.72 7.24 15.73; H128 3.87 7.05 17.06; H129 3.16 9.41 17.08; H130 2.36 8.64 18.45"}, "notes_on_the_results": {"doubts": ["Another proposed path, which might be lower, came to nothing in DFT. The path has a hump, at which no saddle was found."]}, "run_times": ["search for the step's paths with the learned potential PET-MAD and D3(BJ) (130 atoms): 3,862 s on 16 vCPUs (Intel Xeon).", "first guesses at the step's saddles with the learned potential PET-MAD and D3(BJ) (130 atoms): 358 s on 16 vCPUs (Intel Xeon).", "searches for saddles and their ends with a learned potential, and not DFT, 3 runs (130 atoms): 40 to 243 s each on one shared H100.", "turning groups about their bonds, with no energies: 2 s on 4 vCPUs (AMD EPYC).", "relaxations with a learned potential, and not DFT, 2 runs (130 atoms): 32 to 45 s each on one shared H100.", "checks of the proposed structures with the learned potential PET-MAD and D3(BJ), 2 runs (130 atoms): 24 to 236 s each on 8 vCPUs (AMD EPYC).", "r²SCAN+rVV10 relaxation in our DFT code, with the learned potential PET-MAD choosing the steps, 9 runs (108 to 130 atoms): 40 to 216 s each on 16 vCPUs (AMD EPYC, Intel Xeon).", "r²SCAN+rVV10 single point in our DFT code, with a search for lower electronic states, 12 runs (108 to 130 atoms): 84 to 433 s each on 16 vCPUs (AMD EPYC, Intel Xeon, Intel Xeon 6975P-C).", "r²SCAN+rVV10 relaxation of a molecule in our DFT code, with the learned potential PET-MAD choosing the steps (22 atoms): 37 s on 8 vCPUs (AMD EPYC).", "r²SCAN+rVV10 single point of a molecule in our DFT code, with a search for lower electronic states (22 atoms): 35 s on 8 vCPUs (AMD EPYC).", "r²SCAN+rVV10 search for saddles and their ends in our DFT code, with the learned potential PET-MAD choosing the steps (130 atoms): 8,196 s on 16 vCPUs (Intel Xeon).", "search for the lowest product with the learned potential PET-MAD and D3(BJ) (130 atoms): 399 s on 16 vCPUs (Intel Xeon).", "rev-vdW-DF2 single point in our DFT code, with a search for lower electronic states, 2 runs (108 to 130 atoms): 39 to 88 s each on 16 vCPUs (AMD EPYC, Intel Xeon).", "RPBE single point in our DFT code, with a search for lower electronic states, 2 runs (108 to 130 atoms): 36 to 148 s each on 16 vCPUs (AMD EPYC, Intel Xeon).", "HSE06-D3(BJ) single point in our DFT code, with a search for lower electronic states (130 atoms): 1,085 s on 16 vCPUs (Intel Xeon).", "ωB97M-V single point in our DFT code, with a search for lower electronic states (130 atoms): 2,368 s on 16 vCPUs (AMD EPYC).", "rev-vdW-DF2 single point of a molecule in our DFT code, with a search for lower electronic states (22 atoms): 25 s on 8 vCPUs (AMD EPYC).", "RPBE single point of a molecule in our DFT code, with a search for lower electronic states (22 atoms): 16 s on 8 vCPUs (AMD EPYC).", "HSE06-D3(BJ) single point of a molecule in our DFT code, with a search for lower electronic states (22 atoms): 9 s on one H200.", "ωB97M-V single point of a molecule in our DFT code, with a search for lower electronic states (22 atoms): 14 s on one H200.", "HSE06-D3(BJ) single point in our DFT code, with a search for lower electronic states (108 atoms): 21 s on one H200.", "ωB97M-V single point in our DFT code, with a search for lower electronic states (108 atoms): 51 s on one H200.", "rev-vdW-DF2 single points on 3 structures in our DFT code, with a search for lower electronic states (130 atoms): 315 s on 16 vCPUs (Intel Xeon).", "RPBE single points on 3 structures in our DFT code, with a search for lower electronic states (130 atoms): 252 s on 16 vCPUs (Intel Xeon).", "HSE06-D3(BJ) single points on 3 structures in our DFT code, with a search for lower electronic states (130 atoms): 2,250 s on 16 vCPUs (Intel Xeon).", "ωB97M-V single points on 3 structures in our DFT code, with a search for lower electronic states (130 atoms): 6,670 s on 16 vCPUs (AMD EPYC).", "r²SCAN+rVV10 force constants by finite differences in our DFT code, 4 runs (108 to 130 atoms): 834 to 1,665 s each on 16 vCPUs (AMD EPYC).", "r²SCAN+rVV10 force constants by finite differences in our DFT code (22 atoms): 582 s on 8 vCPUs (Intel Xeon)."]}